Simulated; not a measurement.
{"material": "Zn on β-Ga₂O₃(001)", "family": "contacts to zinc oxide and gallium oxide", "design": {"semiconductor": "beta-Ga2O3", "face": "(001)", "contact": "Zn"}, "name": "Zn on β-Ga₂O₃(001)", "semiconductor": "beta-Ga2O3", "semiconductor_face": "(001)", "contact": "Zn", "contact_structure": "hcp", "contact_space_group": "P6_3/mmc", "spin": "none, so any magnetic order is left out", "terminating_element": null, "segregated_element": null, "method": "Periodic cells of alternating semiconductor and contact, each with two interfaces and its own orientation of the contact, which takes the strain. The learned potential PET-MAD chose each cell's endings and arrangement. The DFT code then relaxed all but the semiconductor's middle in r²SCAN (PAW, 480 eV). A barrier joins r²SCAN's Fermi level to the bulk's HSE06 band edges through the electrostatic potential in that middle. It and the interface energy are means of the cell's two interfaces. The interface energy is against the bulk semiconductor and the strained contact, whose strain energy is the learned potential's, at the chemical potentials given, which are in the middle of any range that is left free, and against the pure element for any added atoms. That with no reservoir has each cell at the potentials that favour it least, of those that the two crystals allow. A relaxation has settled once its forces are under 0.12 eV/Å and the next step promises under 0.03 eV, or once they are under 0.35 eV/Å and two steps have gained under 0.03 eV.", "check_against_measurements": {"summary": "This method failed its comparison with measurements on such contacts. Against published electron barriers of 28 contacts on ZnO and β-Ga₂O₃, it was 0.57 eV off (root mean square), and 0.28 eV too low on average. The difference between two contacts was 0.75 eV off, which is worse than the 0.25 eV of predicting none, as it makes barriers vary with the metal far more than measured ones do. Compounds and interface energies are unchecked. That comparison came before the search was made to favour stoichiometric faces, and a rerun of most of its cases was still worse than predicting none. The calculated gaps of ZnO and β-Ga₂O₃ are only 2.50 and 4.19 eV, against a measured 3.35 (as quoted in Allen's thesis, University of Canterbury, 2008) and 4.88 (as quoted by Mock et al., Physical Review B 96, 245205, 2017), so hole barriers are probably too low. So these values are this method's, and aren't known to be a real contact's.", "properties": {}}, "notes": ["with one cell, the barrier is that of the arrangement found, and another search could give a different one", "every interface is clean and at 0 K; the search lets the outer 3 to 4 Å of each crystal mix, which for a reactive metal can take up most or all of the contact, as that may be only 11 Å thick", "the search is short and can miss the lowest arrangement, and the barriers have no image lowering or band bending", "the k-mesh is shifted to leave out the zone's centre, so states at a band's very edge aren't sampled; a negative barrier means that the Fermi level lies in the band, and its size is rough", "in choosing the cells, any more or less O than a stoichiometric face has was priced at whichever end of the semiconductor's range of chemical potentials favours it least"], "caution": "Some of these results are doubtful; see the notes after them.", "electron_barrier_eV": 0.65, "hole_barrier_eV": 3.53, "hse06_band_gap_eV": 4.19, "interface_energy_J_per_m2": 1.21, "interface_energy_with_no_reservoir_J_per_m2": 1.21, "values_are": "means over the cells", "cells_without_a_result": 0, "barrier_standard_error_eV": 0.27, "barrier_standard_error_is": "from the 0.27 eV by which such a contact's cells usually scatter", "chemical_potentials_against_the_elements_eV": {"Ga": -2.61, "O": -1.74, "Zn": 0.0}, "cells": [{"contact_face": "(10-10)", "contact_strains_percent": [2.6, -3.8], "area_angstrom2": 74.5, "formula": "Ga64O96Zn66", "electron_barrier_eV": 0.65, "hole_barrier_eV": 3.53, "interface_energy_J_per_m2": 1.21, "rough_electron_barriers_at_the_semiconductors_upper_and_lower_faces_from_the_field_in_its_middle_eV": [0.48, 0.83], "k_mesh": [4, 4, 1], "largest_force_eV_per_angstrom": 0.096, "relaxation_settled": true, "thickest_mixed_layer_angstrom": 0.0, "contact_atoms": 66, "contact_atoms_over_3.6_angstrom_from_the_semiconductors": 48, "structure_from_the_learned_potential": {"lattice_angstrom": [[4.557, 6.128, 0.0], [-7.596, 6.128, 0.0], [-2.518, 3.867, 35.856]], "species": ["Zn", "Zn", "Zn", "Zn", "Zn", "Zn", "Zn", "Zn", "Zn", "Zn", "Zn", "Zn", "Zn", "Zn", "Zn", "Zn", "Zn", "Zn", "Zn", "Zn", "Zn", "O", "O", "O", "O", "Ga", "Ga", "Ga", "Ga", "O", "O", "O", "O", "Ga", "Ga", "Ga", "Ga", "O", "O", "O", "O", "O", "O", "O", "O", "Ga", "Ga", "Ga", "Ga", "O", "O", "O", "O", "Ga", "Ga", "Ga", "Ga", "O", "O", "O", "O", "O", "O", "O", "O", "Ga", "Ga", "Ga", "Ga", "O", "O", "O", "O", "Ga", "Ga", "Ga", "Ga", "O", "O", "O", "O", "O", "O", "O", "O", "Ga", "Ga", "Ga", "Ga", "O", "O", "O", "O", "Ga", "Ga", "Ga", "Ga", "O", "O", "O", "O", "O", "O", "O", "O", "Ga", "Ga", "Ga", "Ga", "O", "O", "O", "O", "Ga", "Ga", "Ga", "Ga", "O", "O", "O", "O", "O", "O", "O", "O", "Ga", "Ga", "Ga", "Ga", "O", "O", "O", "O", "Ga", "Ga", "Ga", "Ga", "O", "O", "O", "O", "O", "O", "O", "O", "Ga", "Ga", "Ga", "Ga", "O", "O", "O", "O", "Ga", "Ga", "Ga", "Ga", "O", "O", "O", "O", "O", "O", "O", "O", "Ga", "Ga", "Ga", "Ga", "O", "O", "O", "O", "Ga", "Ga", "Ga", "Ga", "O", "O", "O", "O", "Zn", "Zn", "Zn", "Zn", "Zn", "Zn", "Zn", "Zn", "Zn", "Zn", "Zn", "Zn", "Zn", "Zn", "Zn", "Zn", "Zn", "Zn", "Zn", "Zn", "Zn", "Zn", "Zn", "Zn", "Zn", "Zn", "Zn", "Zn", "Zn", "Zn", "Zn", "Zn", "Zn", "Zn", "Zn", "Zn", "Zn", "Zn", "Zn", "Zn", "Zn", "Zn", "Zn", "Zn", "Zn"], "cartesian_positions_angstrom": [[-1.456, 3.072, -15.121], [-1.975, 10.29, -14.643], [0.266, 4.957, -14.652], [-3.522, 8.182, -14.568], [2.957, 4.621, -14.66], [1.478, 2.474, -14.694], [-5.072, 6.175, -14.373], [-0.307, 0.742, -14.431], [-2.352, 5.586, -14.333], [-0.937, 7.763, -14.306], [1.618, 7.368, -14.277], [-4.001, 3.665, -14.098], [-1.111, 3.766, -12.728], [-3.463, 9.841, -12.625], [1.505, 3.966, -12.614], [0.094, 6.353, -12.468], [2.94, 6.158, -12.44], [-2.691, 7.426, -12.321], [1.12, 1.461, -12.291], [-5.806, 4.735, -12.035], [-3.246, 4.702, -11.886], [-6.078, 6.369, -10.825], [-3.042, 6.331, -10.767], [-0.01, 6.207, -10.628], [3.047, 6.254, -10.605], [-1.544, 3.363, -10.233], [-0.003, 9.491, -10.163], [-3.015, 9.538, -10.186], [1.533, 3.426, -10.189], [0.007, 2.367, -9.929], [-1.52, 8.445, -9.933], [1.504, 8.459, -9.873], [-4.544, 8.523, -9.851], [-4.567, 6.636, -9.496], [1.514, 6.577, -9.481], [-1.499, 6.562, -9.463], [-0.016, 0.478, -9.469], [-1.553, 4.669, -8.855], [-4.574, 4.728, -8.846], [-2.996, 10.833, -8.845], [1.522, 4.684, -8.81], [-6.079, 6.772, -8.145], [-3.037, 6.753, -8.132], [-0.007, 6.731, -8.087], [3.044, 6.744, -8.081], [-3.044, 4.842, -7.422], [-1.514, 10.975, -7.419], [-0.003, 4.838, -7.408], [3.037, 4.852, -7.4], [-1.514, 9.06, -7.138], [-0.004, 2.934, -7.127], [-3.049, 2.937, -7.112], [-4.551, 9.071, -7.107], [-3.034, 8.079, -6.798], [-6.075, 8.09, -6.798], [-0.002, 8.072, -6.785], [-1.526, 1.958, -6.786], [-3.029, 11.338, -6.27], [-4.56, 5.219, -6.27], [1.515, 5.209, -6.26], [-1.526, 5.204, -6.272], [-0.002, 7.6, -5.024], [-1.52, 1.478, -5.026], [-3.036, 7.605, -5.034], [-6.077, 7.606, -5.036], [-3.038, 10.878, -4.484], [-4.557, 4.751, -4.484], [1.519, 4.751, -4.484], [-1.519, 4.751, -4.484], [0.0, 3.757, -4.196], [-4.557, 9.885, -4.196], [-3.038, 3.757, -4.196], [-1.519, 9.885, -4.196], [0.0, 1.848, -3.866], [-4.557, 7.976, -3.866], [1.519, 7.976, -3.866], [-1.519, 7.976, -3.866], [-3.038, 12.213, -3.178], [-4.557, 6.085, -3.178], [1.519, 6.085, -3.178], [-1.519, 6.085, -3.178], [0.0, 8.141, -2.462], [-1.519, 2.013, -2.462], [-3.038, 8.141, -2.462], [-6.076, 8.141, -2.462], [0.0, 6.251, -1.775], [3.038, 6.251, -1.775], [-3.038, 6.251, -1.775], [-6.076, 6.251, -1.775], [0.0, 4.341, -1.445], [3.038, 4.341, -1.445], [-3.038, 4.341, -1.445], [-1.519, 10.469, -1.445], [0.0, 9.476, -1.156], [-1.519, 3.348, -1.156], [-3.038, 9.476, -1.156], [1.519, 3.348, -1.156], [0.0, 0.476, -0.616], [-4.557, 6.604, -0.616], [1.519, 6.604, -0.616], [-1.519, 6.604, -0.616], [0.0, 9.008, 0.616], [-1.519, 2.88, 0.616], [-3.038, 9.008, 0.616], [1.519, 2.88, 0.616], [0.0, 0.008, 1.156], [-4.557, 6.136, 1.156], [1.519, 6.136, 1.156], [-1.519, 6.136, 1.156], [0.0, 5.143, 1.445], [3.038, 5.143, 1.445], [-3.038, 5.143, 1.445], [-6.076, 5.143, 1.445], [0.0, 3.233, 1.775], [-4.557, 9.361, 1.775], [-3.038, 3.233, 1.775], [-1.519, 9.361, 1.775], [0.0, 1.343, 2.462], [-4.557, 7.471, 2.462], [1.519, 7.471, 2.462], [-1.519, 7.471, 2.462], [0.0, 9.527, 3.178], [-1.519, 3.399, 3.178], [-3.038, 9.527, 3.178], [1.519, 3.399, 3.178], [0.0, 7.636, 3.866], [-1.519, 1.509, 3.866], [-3.038, 7.636, 3.866], [-6.076, 7.636, 3.866], [0.0, 5.727, 4.196], [3.038, 5.727, 4.196], [-3.038, 5.727, 4.196], [-6.076, 5.727, 4.196], [-4.557, 4.734, 4.484], [-1.519, 4.734, 4.484], [-3.038, 10.861, 4.484], [1.519, 4.734, 4.484], [0.001, 1.883, 5.036], [-4.551, 8.008, 5.034], [1.516, 8.011, 5.032], [-1.523, 8.005, 5.04], [-4.556, 4.279, 6.269], [-1.524, 4.269, 6.267], [-3.03, 10.413, 6.274], [1.516, 4.271, 6.272], [1.514, 7.519, 6.787], [0.003, 1.402, 6.796], [-4.547, 7.541, 6.792], [-1.519, 7.533, 6.799], [3.038, 6.542, 7.098], [-6.065, 6.562, 7.119], [-0.007, 6.539, 7.118], [-3.035, 6.563, 7.198], [3.035, 4.648, 7.404], [-3.042, 4.628, 7.41], [-0.003, 4.627, 7.411], [-1.508, 10.791, 7.412], [-4.54, 8.885, 8.098], [-3.047, 2.717, 8.113], [0.004, 2.722, 8.135], [-1.527, 8.873, 8.125], [-1.53, 4.738, 8.815], [-4.532, 4.793, 8.837], [-3.004, 10.96, 8.838], [1.48, 4.782, 8.855], [-3.056, 9.101, 9.439], [-1.518, 2.835, 9.477], [-0.007, 9.001, 9.464], [1.525, 2.905, 9.515], [3.036, 7.083, 9.826], [-0.023, 7.118, 9.862], [-6.04, 7.146, 9.898], [-2.977, 7.222, 10.09], [-1.489, 6.016, 10.16], [-3.015, 12.245, 10.218], [1.505, 6.09, 10.208], [-4.53, 6.11, 10.214], [-4.549, 9.4, 10.637], [-3.044, 3.134, 10.734], [-0.025, 3.124, 10.8], [-1.496, 9.324, 10.761], [-3.018, 4.858, 11.953], [-5.571, 4.656, 11.999], [-2.257, 7.995, 11.994], [-0.434, 4.727, 12.094], [1.441, 8.244, 12.346], [0.069, 1.998, 12.398], [-4.648, 9.546, 12.489], [-3.218, 11.777, 12.656], [1.741, 5.786, 12.657], [-3.972, 3.81, 14.331], [-2.356, 5.753, 14.342], [-0.81, 7.8, 14.14], [-1.278, 3.312, 14.289], [-3.396, 8.156, 14.182], [-2.027, 10.342, 14.372], [-5.114, 6.281, 13.968], [1.619, 2.602, 14.543], [0.226, 5.31, 14.617], [2.929, 4.84, 14.666], [1.707, 7.413, 14.646], [-0.204, 0.868, 14.77], [-0.104, 3.991, 16.795], [-3.98, 6.99, 16.357], [-1.589, 1.943, 16.752], [-5.311, 4.825, 16.578], [1.548, 5.93, 16.894], [-2.32, 8.954, 16.505], [-2.745, 4.451, 16.768], [-6.588, 7.616, 16.918], [0.337, 8.491, 16.686], [-3.313, 11.488, 16.916], [-1.25, 6.508, 16.647], [-5.006, 9.574, 16.848], [-1.156, 3.217, 19.012], [-5.066, 6.291, 18.609], [1.704, 7.448, 18.997], [-2.029, 10.454, 19.194], [0.312, 5.279, 19.106], [-3.545, 8.408, 18.725], [-3.979, 3.854, 19.067], [-7.664, 6.793, 19.223], [-0.966, 7.928, 18.893], [-4.676, 10.911, 19.204], [-2.32, 5.754, 18.998], [-6.11, 8.793, 19.274]]}, "structure_relaxed_in_r2scan": {"lattice_angstrom": [[4.557, 6.128, 0.0], [-7.596, 6.128, 0.0], [-2.571, 3.957, 35.466]], "species": ["Zn", "Zn", "Zn", "Zn", "Zn", "Zn", "Zn", "Zn", "Zn", "Zn", "Zn", "Zn", "Zn", "Zn", "Zn", "Zn", "Zn", "Zn", "Zn", "Zn", "Zn", "O", "O", "O", "O", "Ga", "Ga", "Ga", "Ga", "O", "O", "O", "O", "Ga", "Ga", "Ga", "Ga", "O", "O", "O", "O", "O", "O", "O", "O", "Ga", "Ga", "Ga", "Ga", "O", "O", "O", "O", "Ga", "Ga", "Ga", "Ga", "O", "O", "O", "O", "O", "O", "O", "O", "Ga", "Ga", "Ga", "Ga", "O", "O", "O", "O", "Ga", "Ga", "Ga", "Ga", "O", "O", "O", "O", "O", "O", "O", "O", "Ga", "Ga", "Ga", "Ga", "O", "O", "O", "O", "Ga", "Ga", "Ga", "Ga", "O", "O", "O", "O", "O", "O", "O", "O", "Ga", "Ga", "Ga", "Ga", "O", "O", "O", "O", "Ga", "Ga", "Ga", "Ga", "O", "O", "O", "O", "O", "O", "O", "O", "Ga", "Ga", "Ga", "Ga", "O", "O", "O", "O", "Ga", "Ga", "Ga", "Ga", "O", "O", "O", "O", "O", "O", "O", "O", "Ga", "Ga", "Ga", "Ga", "O", "O", "O", "O", "Ga", "Ga", "Ga", "Ga", "O", "O", "O", "O", "O", "O", "O", "O", "Ga", "Ga", "Ga", "Ga", "O", "O", "O", "O", "Ga", "Ga", "Ga", "Ga", "O", "O", "O", "O", "Zn", "Zn", "Zn", "Zn", "Zn", "Zn", "Zn", "Zn", "Zn", "Zn", "Zn", "Zn", "Zn", "Zn", "Zn", "Zn", "Zn", "Zn", "Zn", "Zn", "Zn", "Zn", "Zn", "Zn", "Zn", "Zn", "Zn", "Zn", "Zn", "Zn", "Zn", "Zn", "Zn", "Zn", "Zn", "Zn", "Zn", "Zn", "Zn", "Zn", "Zn", "Zn", "Zn", "Zn", "Zn"], "cartesian_positions_angstrom": [[-1.241, 2.92, -14.791], [-1.917, 10.199, -14.527], [0.29, 4.963, -14.61], [-3.552, 8.146, -14.521], [2.941, 4.539, -14.614], [1.443, 2.425, -14.621], [-5.01, 6.084, -14.351], [-0.141, 0.495, -14.456], [-2.364, 5.571, -14.329], [-0.913, 7.722, -14.318], [1.708, 7.227, -14.378], [-3.844, 3.515, -14.354], [-1.058, 4.001, -12.559], [-3.481, 9.783, -12.57], [1.51, 3.926, -12.565], [0.169, 6.404, -12.488], [3.005, 6.059, -12.464], [-2.731, 7.359, -12.344], [1.139, 1.413, -12.329], [-5.858, 4.752, -12.032], [-3.342, 4.702, -11.958], [-6.091, 6.379, -10.796], [-3.049, 6.322, -10.742], [-0.004, 6.289, -10.639], [3.042, 6.341, -10.626], [-1.548, 3.375, -10.217], [-0.017, 9.518, -10.186], [-3.036, 9.53, -10.181], [1.511, 3.415, -10.19], [-0.012, 2.391, -9.822], [-1.522, 8.478, -9.872], [1.489, 8.505, -9.827], [-4.56, 8.524, -9.794], [-4.57, 6.639, -9.486], [1.515, 6.606, -9.491], [-1.499, 6.585, -9.471], [-0.026, 0.495, -9.471], [-1.544, 4.697, -8.834], [-4.579, 4.74, -8.826], [-3.02, 10.847, -8.834], [1.52, 4.704, -8.813], [-6.086, 6.778, -8.123], [-3.038, 6.768, -8.118], [-0.008, 6.751, -8.079], [3.033, 6.759, -8.072], [-3.044, 4.865, -7.426], [-1.519, 10.997, -7.422], [-0.004, 4.86, -7.418], [3.032, 4.869, -7.414], [-1.518, 9.085, -7.105], [-0.006, 2.961, -7.08], [-3.048, 2.962, -7.084], [-4.555, 9.09, -7.078], [-3.037, 8.099, -6.798], [-6.079, 8.106, -6.797], [-0.003, 8.095, -6.79], [-1.527, 1.977, -6.787], [-3.035, 11.342, -6.261], [-4.561, 5.225, -6.259], [1.514, 5.214, -6.254], [-1.527, 5.214, -6.26], [-0.002, 7.624, -5.021], [-1.521, 1.496, -5.02], [-3.037, 7.624, -5.027], [-6.077, 7.623, -5.028], [-3.038, 10.878, -4.484], [-4.557, 4.751, -4.484], [1.519, 4.751, -4.484], [-1.519, 4.751, -4.484], [0.0, 3.757, -4.196], [-4.557, 9.885, -4.196], [-3.038, 3.757, -4.196], [-1.519, 9.885, -4.196], [0.0, 1.848, -3.866], [-4.557, 7.976, -3.866], [1.519, 7.976, -3.866], [-1.519, 7.976, -3.866], [-3.038, 12.213, -3.178], [-4.557, 6.085, -3.178], [1.519, 6.085, -3.178], [-1.519, 6.085, -3.178], [0.0, 8.141, -2.462], [-1.519, 2.013, -2.462], [-3.038, 8.141, -2.462], [-6.076, 8.141, -2.462], [0.0, 6.251, -1.775], [3.038, 6.251, -1.775], [-3.038, 6.251, -1.775], [-6.076, 6.251, -1.775], [0.0, 4.341, -1.445], [3.038, 4.341, -1.445], [-3.038, 4.341, -1.445], [-1.519, 10.469, -1.445], [0.0, 9.476, -1.156], [-1.519, 3.348, -1.156], [-3.038, 9.476, -1.156], [1.519, 3.348, -1.156], [0.0, 0.476, -0.616], [-4.557, 6.604, -0.616], [1.519, 6.604, -0.616], [-1.519, 6.604, -0.616], [0.0, 9.008, 0.616], [-1.519, 2.88, 0.616], [-3.038, 9.008, 0.616], [1.519, 2.88, 0.616], [0.0, 0.008, 1.156], [-4.557, 6.136, 1.156], [1.519, 6.136, 1.156], [-1.519, 6.136, 1.156], [0.0, 5.143, 1.445], [3.038, 5.143, 1.445], [-3.038, 5.143, 1.445], [-6.076, 5.143, 1.445], [0.0, 3.233, 1.775], [-4.557, 9.361, 1.775], [-3.038, 3.233, 1.775], [-1.519, 9.361, 1.775], [0.0, 1.343, 2.462], [-4.557, 7.471, 2.462], [1.519, 7.471, 2.462], [-1.519, 7.471, 2.462], [0.0, 9.527, 3.178], [-1.519, 3.399, 3.178], [-3.038, 9.527, 3.178], [1.519, 3.399, 3.178], [0.0, 7.636, 3.866], [-1.519, 1.509, 3.866], [-3.038, 7.636, 3.866], [-6.076, 7.636, 3.866], [0.0, 5.727, 4.196], [3.038, 5.727, 4.196], [-3.038, 5.727, 4.196], [-6.076, 5.727, 4.196], [-4.557, 4.734, 4.484], [-1.519, 4.734, 4.484], [-3.038, 10.861, 4.484], [1.519, 4.734, 4.484], [0.001, 1.866, 5.028], [-4.552, 7.986, 5.028], [1.516, 7.993, 5.025], [-1.523, 7.984, 5.036], [-4.559, 4.274, 6.261], [-1.523, 4.271, 6.26], [-3.028, 10.408, 6.266], [1.519, 4.27, 6.262], [1.515, 7.506, 6.789], [0.002, 1.389, 6.797], [-4.551, 7.528, 6.799], [-1.522, 7.52, 6.807], [3.038, 6.524, 7.063], [-6.068, 6.544, 7.094], [-0.006, 6.527, 7.096], [-3.038, 6.544, 7.17], [3.04, 4.632, 7.42], [-3.044, 4.615, 7.42], [0.001, 4.619, 7.42], [-1.51, 10.773, 7.429], [-4.536, 8.873, 8.091], [-3.051, 2.711, 8.101], [0.009, 2.719, 8.118], [-1.527, 8.858, 8.126], [-1.526, 4.747, 8.811], [-4.543, 4.776, 8.827], [-3.004, 10.941, 8.836], [1.49, 4.777, 8.838], [-3.051, 9.072, 9.472], [-1.52, 2.839, 9.456], [-0.017, 8.986, 9.485], [1.529, 2.895, 9.519], [3.047, 7.081, 9.749], [-0.024, 7.099, 9.839], [-6.027, 7.13, 9.852], [-2.992, 7.184, 10.067], [-1.492, 6.016, 10.202], [-3.008, 12.249, 10.224], [1.522, 6.092, 10.211], [-4.537, 6.087, 10.238], [-4.554, 9.374, 10.631], [-3.043, 3.137, 10.708], [-0.037, 3.109, 10.778], [-1.503, 9.289, 10.775], [-3.026, 4.84, 11.976], [-5.553, 4.656, 12.055], [-2.244, 8.045, 12.131], [-0.437, 4.693, 12.105], [1.605, 8.275, 12.359], [-0.083, 1.992, 12.394], [-4.572, 9.535, 12.494], [-3.213, 11.769, 12.61], [1.765, 5.778, 12.587], [-3.979, 3.829, 14.295], [-2.397, 5.826, 14.333], [-0.823, 7.825, 14.278], [-1.3, 3.332, 14.339], [-3.513, 8.164, 14.269], [-2.038, 10.311, 14.365], [-5.192, 6.314, 14.41], [1.463, 2.74, 14.452], [0.222, 5.327, 14.518], [2.925, 4.853, 14.601], [1.722, 7.393, 14.608], [-0.202, 0.874, 14.678], [0.052, 3.856, 16.63], [-3.743, 6.884, 16.532], [-1.492, 1.864, 16.653], [-5.285, 4.829, 16.584], [1.6, 5.877, 16.728], [-2.266, 8.932, 16.497], [-2.643, 4.363, 16.556], [-6.385, 7.47, 16.689], [0.387, 8.477, 16.578], [-3.322, 11.504, 16.732], [-1.081, 6.409, 16.569], [-4.885, 9.491, 16.665], [-1.326, 3.356, 18.808], [-5.189, 6.376, 18.684], [1.678, 7.455, 18.771], [-2.099, 10.478, 18.841], [0.196, 5.366, 18.816], [-3.629, 8.441, 18.679], [-4.03, 3.864, 18.781], [-7.798, 6.911, 18.865], [-0.99, 7.931, 18.689], [-4.73, 10.977, 18.929], [-2.46, 5.837, 18.718], [-6.245, 8.938, 18.884]]}}], "notes_on_the_results": {"notes": ["in cell 1 the thin contact has sheared, changed its structure or lost its order, as most atoms in its middle have left its crystal's sites, and the interface energy includes what that gained", "the learned potential has this contact's own cell up to 12% from r²SCAN's, so its choice of cells, and the strain energy that the interface energy rests on, are less sure", "the valence edge is the highest level on the k-mesh, without spin–orbit coupling, so the gap and the hole barrier may be a little over this method's converged values"]}, "run_times": ["structure search with the learned potential PET-MAD (226 atoms): 1,145 s on 16 vCPUs (AMD EPYC).", "r²SCAN relaxation (226 atoms): 477 s on 16 vCPUs (AMD EPYC).", "r²SCAN single point (226 atoms): 271 s on 60 vCPUs (AMD EPYC)."]}